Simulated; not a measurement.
{"formula": "Ti2V", "space_group": "Cmmm", "property": "altermagnetism and spin splitting", "method": {"name": "r²SCAN", "program": "dft", "known_error": "Its classing of a given order agreed with a second analysis for all 137 antiferromagnets in our tests, so it is as sure as the calculated order and structure."}, "notes": ["These values belong to the calculated collinear order, which may well not be the real one, and another order would have others.", "The remaining notes are on the crystal's structure and ground state.", "r²SCAN can give a metal moments that are too large, or that the real one lacks, and can choose the wrong order.", "r²SCAN's large moments on V made several metals' volumes over 5% too large in our tests."], "caution": "The crystal's structure or ground state is in some doubt; see the notes after the results.", "values": {"is_altermagnet": false, "largest_spin_moment_within_a_sphere_μB": 1.99}, "structure": {"cell": {"a": 4.524, "b": 9.785, "c": 4.491}, "sites": [["Ti", "2a", 0, 0, 0], ["Ti", "2c", 0.5, 0, 0.5], ["Ti", "4i", 0, 0.3251, 0], ["V", "4j", 0, 0.1656, 0.5]], "relaxed_in": "r²SCAN", "starting_structure": "a calculated one from the Open Quantum Materials Database"}, "ground_state": {"method": "r²SCAN", "program": "dft", "energy_above_hull_meV_per_atom": 43, "magnetic_order": "antiferromagnetic"}, "notes_on_the_results": {"notes": ["In the calculated order, spins are opposed in all of the V–V pairs at 2.80 Å and in all at 3.24 Å. The real crystal's pattern can be another.", "It isn't an altermagnet, since an inversion takes one spin's atoms to the other's, which makes the two spins' bands the same at every k-point. None of the orders that were searched is one.", "The remaining notes are on the crystal's structure and ground state.", "The crystal's relaxation began in space group Pmmn with 12 atoms in the primitive cell, and ended within 0.03 Å of the higher symmetry of space group Cmmm."]}}